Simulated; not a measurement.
{"formula": "Ba2MgIn2P4", "space_group": "C2/m", "property": "band gap under pressure", "method": {"name": "r²SCAN+rVV10, from cells of slightly less and more volume with the shape and atoms relaxed, at 0 K", "program": "dft", "known_error": "In our tests of r²SCAN on nine mostly stiff crystals without moments, the gap's dE/d ln V was on average 1.0 eV from the measured one and its dE/dP 7 meV per GPa, though a soft crystal's error per GPa can be many times that."}, "caution": "Some of these results are doubtful; see the notes after them.", "values": {"gap_slope_with_pressure_meV_per_GPa": -8.0, "gap_slope_with_log_volume_eV": 0.4, "least_direct_gap_slope_with_log_volume_eV": 1.59, "hydrostatic_bulk_modulus_GPa": 50.3}, "structure": {"cell": {"a": 16.054, "b": 4.069, "c": 7.398, "beta": 107.67}, "sites": [["Ba", "4i", 0.1194, 0, 0.5413], ["Mg", "2a", 0, 0, 0], ["In", "4i", 0.3354, 0, 0.9997], ["P", "4i", 0.2212, 0, 0.2142], ["P", "4i", 0.4848, 0, 0.2342]], "relaxed_in": "r²SCAN+rVV10", "starting_structure": "a calculated one from the Alexandria database"}, "ground_state": {"method": "r²SCAN+rVV10", "program": "dft", "energy_above_hull_meV_per_atom": 71, "band_gap_eV": 0.69, "magnetic_order": "none"}, "notes_on_the_results": {"notes": ["With 2% less and more volume (steps of 0.02 in ln V), and the shape and atoms relaxed, the pressure changes by +1.05 and −0.96 GPa, which is a bulk modulus of 50.3 GPa. Each 1% of volume changes a by 0.47%, b by 0.24% and c by 0.32%, and the angles too.", "The r²SCAN+rVV10 gap changes by −8 meV when squeezed and by +8 meV when stretched, so dE/d ln V is 0.40 eV and dE/dP is −8.0 meV per GPa.", "The least direct gap changes by −33 meV when squeezed and by +31 meV when stretched, so its dE/d ln V is 1.59 eV and its dE/dP is −31.6 meV per GPa.", "A slope of under 1 eV in the volume is within the method's error, so even its sign is unsure.", "The remaining notes are on the crystal's structure and ground state.", "At its size, the gap in r²SCAN+rVV10 is typically 20 to 40% too narrow, by our tests, and can be under half the real one."]}, "run_times": {"this_property": ["r²SCAN+rVV10 relaxation in a fixed cell, 7 runs (9 atoms, 200 k-points): from 8 s (2 steps) to 17 s (5 steps) on 16 vCPUs (AMD EPYC), summing to 95 s.", "r²SCAN+rVV10 single point with band energies, 3 runs (9 atoms, 120 k-points, bands at 46 k-points): 4 to 9 s each on 16 vCPUs (AMD EPYC), summing to 19 s.", "Together these used 30 vCPU-minutes."]}}